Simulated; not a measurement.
{"formula": "CaAl2O(BO3)2", "space_group": "R-3c", "property": "point defect", "of": {"defect": "La on Ca's site"}, "method": {"name": "HSE06 supercell at one k-point, with the atoms held where r²SCAN left them after a search in PBEsol, and corrected for its size", "program": "VASP 6.6.1, with our DFT code for the band gap and the permittivities, and pydefect 0.10.1 for the correction"}, "notes": ["Charges from +1 to −1 were calculated, in a supercell of 96 atoms whose images lie 9.6 Å apart. There, at one mean-value k-point, away from Γ, VASP relaxed ten defect structures with PBEsol, and then, with r²SCAN, the best at each charge that the defect held. A relaxation stops, often at its first step in the second functional, once it is predicted to gain under 4 meV more in the first or 8 meV in the second, and that gain is counted. One that runs out of steps may have up to 50 meV left. The size correction (after Kumagai and Oba) uses a static permittivity of 4.1 to 6.3 by axis.", "Where La has a partly filled d or f shell, its levels are less sure, since its structures and spins come from semilocal functionals, and a hybrid too can misplace such a shell.", "Only the nearest neighbours are listed, so longer bonds may be left out.", "The remaining notes are on the crystal's structure and ground state.", "The gap in r²SCAN is typically 20 to 30% too narrow, by our tests."], "caution": "Some of these results are doubtful; see the notes after them.", "structure": {"cell": {"a": 4.821, "c": 46.675}, "sites": [["Ca", "6b", 0, 0, 0], ["Al", "12c", 0, 0, 0.2141], ["B", "12c", 0, 0, 0.1343], ["O", "6a", 0, 0, 0.25], ["O", "36f", 0.0316, 0.4032, 0.0314]], "relaxed_in": "r²SCAN", "starting_structure": "a calculated one from the Materials Project"}, "values": {"host_band_gap_eV": 6.59, "stable_charges": [1, 0, -1], "transition_levels": [{"charges": "+1/0", "above_valence_band_eV": 5.83, "below_conduction_band_eV": 0.75}, {"charges": "0/-1", "above_valence_band_eV": 6.14, "below_conduction_band_eV": 0.44}]}, "ground_state": {"method": "r²SCAN", "program": "our DFT code", "energy_above_hull_meV_per_atom": 20, "magnetic_order": "none"}, "notes_on_the_results": {"notes": ["VASP then ran HSE06 on three of the defect's structures and on the perfect cell, with the atoms held. Those are the states that were stable in r²SCAN or might become so, with any other spin that lay lowest in PBEsol but that neither of the two could hold, and the hybrid hasn't tested any other charge. The valence-band top is the perfect cell's highest level, moved by r²SCAN's step from its k-point to the true top, and the gap of 6.6 eV is HSE06's by our DFT code.", "As the Fermi level rises through the gap, the defect's charge goes from +1 to 0, then −1. (+1/0) lies 5.83 eV above the valence-band top and 0.75 eV below the conduction-band bottom. (0/−1) lies 6.14 eV above the valence-band top and 0.44 eV below the conduction-band bottom.", "Counting from the valence-band top, the study from r²SCAN's energies, in the same gap, has (+1/0) at 5.69 eV; (0/−1) at 6.13 eV.", "At a charge of +1, it has 6 O at 2.45 Å, where Ca had 6 O at 2.38 Å. At a charge of 0, with one unpaired electron and 67% of the atoms' spin on one La and one B, it has 7 O at 2.46 to 2.75 Å and 1 B at 2.69 Å, where Ca had 6 O at 2.38 Å, and lies 0.3 Å off the site. At a charge of −1, it has 7 O at 2.49 to 2.68 Å and 1 B at 2.53 Å, where Ca had 6 O at 2.38 Å, and lies 0.3 Å off the site.", "In the study in r²SCAN, the last electron at a charge of −1 is bound hardly more deeply, if at all, than one that traps itself in the perfect crystal, which gains 0.39 eV with its self-interaction avoided. So it may belong or pass to the host, and that charge may not be stable. HSE06 often makes so wide a gap too narrow, by a few tenths of an eV or, in the widest, by over 2 eV, so levels may lie further from one edge or both than is given, and one just inside the true gap may be missed."], "on_the_method": {"known_error": "Twenty donors' levels were 0.13 eV from measured ones on average, but the eight deeper than 0.1 eV were 0.3 off and the worst 1.2."}}, "run_times": {"this_property": ["Our DFT code, r²SCAN single point (24 atoms, 49 k-points): 8 s on 4 vCPUs (Intel Xeon 6975P-C).", "Our DFT code, HSE06 single point (24 atoms, 16 k-points): 17 s on 16 vCPUs (AMD EPYC).", "Our DFT code, r²SCAN single point with band energies (24 atoms, 100 k-points, bands at 4 k-points): 10 s on 4 vCPUs (AMD EPYC).", "Our DFT code, r²SCAN DFPT Γ-point phonons, permittivity and Born charges with their ground state (24 atoms, 49 k-points, further k-points of its own for the field's response): 34 s on 16 vCPUs (AMD EPYC).", "pydefect, finite-size charge corrections, 11 runs: 2 to 4 s each on 4 vCPUs, summing to 34 s.", "Its runs, timed or not, include those on the perfect crystal, and the semilocal search for the defect's structures."]}}